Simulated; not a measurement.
{"formula": "Cs2NaFeCl6", "space_group": "Fm-3m", "property": "magnetic ordering temperature, exchange couplings and magnons", "method": {"name": "r²SCAN+U+rVV10 (U = 2.5 eV on Fe) fit to collinear orders' energies, with a classical Monte Carlo", "program": "The DFT code and UppASD 6.0.2", "known_error": "On oxides and fluorides with a U it was mostly too low, and came within a quarter of the measured ordering temperature for 7 of 9 in our first test but only 1 of 11 in a second, where it gave 0.1 to 2 times the measured one, and it was far too high for a ferromagnetic iodide."}, "notes": ["The couplings are from the energies of collinear orders, with the relaxed crystal held. 8 runs were made, in cells of up to 40 atoms. The k-meshes have 12 to 36 points.", "The Curie–Weiss temperature is much rougher than an ordering temperature, and can have the wrong sign where couplings compete.", "A coupling's neighbours are the number of such pairs that an atom of its first site has, on average.", "With the same couplings, quantum spins S would have mean-field and Curie–Weiss temperatures (S + 1)/S times as large as these classical ones.", "With a U the couplings and magnons may still be too strong. Classical spins order too low, which can hide that in the temperature.", "The remaining notes are on the crystal's structure and ground state.", "In our tests on five chlorides and bromides, the gap in r²SCAN with a U was up to 1.5 eV too narrow.", "r²SCAN+U+rVV10 can choose the wrong magnetic order, or give one to a crystal that really has none."], "caution": "Some of these results are doubtful; see the notes after them.", "values": {"neel_temperature_K": null, "mean_field_temperature_K": 11, "curie_weiss_temperature_K": -34, "model_keeps_the_order": true, "magnon_bandwidth_meV": 2.3, "fastest_magnon_speed_km_per_s": 1.8, "mean_spins_with_what_they_induce_μB": {"Fe": 5.0}, "chief_couplings": [{"pair": "Fe–Fe", "distance_Å": 7.26, "neighbours": 12, "spins": "67% opposed", "J_meV": -0.73}]}, "structure": {"cell": {"a": 10.265}, "sites": [["Cs", "8c", 0.25, 0.25, 0.25], ["Na", "4a", 0, 0, 0], ["Fe", "4b", 0.5, 0.5, 0.5], ["Cl", "24e", 0.2664, 0, 0]], "relaxed_in": "r²SCAN+U+rVV10 (U = 2.5 eV on Fe)", "starting_structure": "a measured one from the Crystallography Open Database"}, "ground_state": {"method": "r²SCAN+U+rVV10", "program": "dft", "energy_above_hull_meV_per_atom": 0, "magnetic_order": "antiferromagnetic"}, "notes_on_the_results": {"notes": ["They are fitted to E = −Σ J e·e over pairs of unit vectors, so a positive J favours parallel spins. There is 1 coupling, out to 7.3 Å, which takes in those of longer bonds. The fit misses the energies by 0.04 meV per spin, where those energies span 5.8 meV per spin.", "All of one atom's couplings add up to: Fe +2.90 meV. In such a sum each counts as positive where it favours this order. In the model, parallel spins lie 5.8 meV per spin above this order, with the structure held.", "In the model this order is stable against every small turn, so no spiral, canting or other order lies lower.", "In a classical Monte Carlo (UppASD) it orders at 3.7 K, against 11 K in mean field. In two directions or three the order has next to no stiffness against a slow twist, since its couplings are weak there, or cancel. The Monte Carlo's figure then rests on what little holds the order together, and on the shape of the sample that was simulated, so it isn't given as a value. Whether and where the real crystal orders would also depend on quantum fluctuations and on the anisotropy, which is left out.", "The magnons are from linear spin-wave theory without anisotropy. The long waves' speed in the slowest direction couldn't be settled."]}, "run_times": {"this_property": ["r²SCAN+U+rVV10 single point, 6 runs (spin-polarised): from 7 s (20 atoms, 36 k-points) to 16 s (40 atoms, 12 k-points) on 16 vCPUs (AMD EPYC), summing to 77 s.", "r²SCAN+U+rVV10 single point, 2 runs (20 atoms, 25 k-points, spin-polarised): 15 to 16 s each on 4 vCPUs (AMD EPYC).", "UppASD, classical Heisenberg Monte Carlo temperature scan with the model's ground state and spin waves (2 spins and 12 couplings per cell, supercells of some thousands of spins): 23 s on 16 vCPUs (AMD EPYC).", "Together these used 29 vCPU-minutes."]}}